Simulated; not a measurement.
{"formula": "B6P", "space_group": "R-3m", "property": "sound speeds, the Debye temperature, and rough estimates of the thermal conductivity", "method": {"name": "Christoffel's equation for sound, starting from the crystal as relaxed in r²SCAN+rVV10", "program": "dft", "run_in": "r²SCAN+rVV10", "by_quantity": ["Debye temperature, longitudinal speed of sound, transverse speed of sound: r²SCAN+rVV10, from the elastic constants"], "in_general": "The elastic constants, from strained cells in the ground state's own method, give the speeds and the Debye temperature. Cahill's model gives the conductivity of a glass, and Slack's formula a rough one for the crystal, with no scattering calculated and the anharmonicity guessed from Poisson's ratio. In our test on 51 measured crystals, with r²SCAN's elastic constants, Slack's was typically off by a factor of 2.6, either way. The ground state's own program gives the stresses. Our own scripts fit the elastic constants to them, and apply the published formulas."}, "values": {"longitudinal_sound_speed_of_a_polycrystal_in_km/s": 13.55, "shear_sound_speed_of_a_polycrystal_in_km/s": 8.82, "Debye_mean_of_the_sound_speeds_in_km/s": 9.66, "highest_sound_speed_in_any_direction_in_km/s": 13.87, "lowest_sound_speed_in_any_direction_in_km/s": 8.59, "acoustic_impedance_of_a_polycrystal_in_MRayl": 35.4, "Debye_temperature_from_the_elastic_constants_in_K": 1399, "least_lattice_thermal_conductivity_at_300_K_by_Cahill's_model_in_W/(m_K)": 1.8, "lattice_thermal_conductivity_at_300_K_by_Slack's_formula_in_W/(m_K)": 133.0}, "structure": {"cell": {"a": 5.976, "c": 11.814}, "sites": [["B", "18h", 0.1046, 0.8954, 0.3825], ["B", "18h", 0.1555, 0.8445, 0.5284], ["P", "6c", 0, 0, 0.0949]], "relaxed_in": "r²SCAN+rVV10", "starting_structure": "a calculated one from the Materials Project"}, "notes_on_the_results": {"notes": ["Sound, from the elastic constants by the DFT code's r²SCAN+rVV10: in a polycrystal 13.55 km/s lengthwise and 8.82 in shear, from a bulk modulus of 209 GPa, a shear modulus of 203 GPa and a density of 2.61 g/cm³. Its acoustic impedance is 35.4 MRayl.", "The three waves' speeds in km/s are 13.77, 9.06 and 8.70 along a; 12.79, 8.95 and 8.95 along c. Over all directions they range from 8.59 to 13.87.", "Debye temperature: 1399 K, from a mean speed of 9.66 km/s, which is over the single crystal's directions and weights the slowest waves most.", "Cahill's model gives 1.80 W/(m K) at 300 K for the conductivity that its lattice would have as a glass, which is roughly the least that it could have.", "Slack's formula gives 130 W/(m K) at 300 K, for 14 atoms in the primitive cell and a Grüneisen parameter of 1.06, which is only guessed from Poisson's ratio, 0.13. No scattering of phonons was calculated."]}, "run_times": {"this_calculation": ["r²SCAN+rVV10 relaxation in a fixed cell for the elastic constants, 4 runs (14 atoms, 175 k-points): from 5 s to 9 s (both of those: 4 steps) on 16 vCPUs, summing to 24 s."]}}